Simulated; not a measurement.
{"formula": "CaCu7O12", "space_group": "Im-3", "property": "band gap", "method": {"name": "HSE06, without phonons or spin–orbit coupling", "program": "dft", "known_error": "In our tests HSE06 left no gap in two magnets that are measured to have one of about 1 eV or more."}, "notes": ["The calculation keeps the crystal's symmetry, so it could miss a gap that needs orbitals or charges to order, or atoms to pair.", "The remaining notes are on the crystal's structure and ground state.", "Without a U, r²SCAN can turn an insulating oxide or halide with moments into a metal.", "r²SCAN can give a metal moments that are too large, or that the real one lacks, and can choose the wrong order."], "values": {"band_gap_eV": 0.0, "sizes_of_the_largest_moments_within_atomic_spheres_μB": {"Cu": 0.98}}, "structure": {"cell": {"a": 7.213}, "sites": [["Ca", "2a", 0, 0, 0], ["Cu", "6b", 0, 0.5, 0.5], ["Cu", "8c", 0.25, 0.25, 0.25], ["O", "24g", 0, 0.1729, 0.3118]], "relaxed_in": "r²SCAN", "starting_structure": "a calculated one from the Alexandria database"}, "ground_state": {"method": "r²SCAN", "program": "dft", "energy_above_hull_meV_per_atom": 59, "band_gap_eV": 0.0, "magnetic_order": "antiferromagnetic"}, "run_times": {"this_property": ["HSE06 single point with band energies, 2 runs (40 atoms, 54 k-points, bands at 2 k-points, spin-polarised): 1.8 to 2.1 min each on 32 vCPUs (AMD EPYC).", "PBEsol+U single point, 6 runs (40 atoms, 2×2×2 k-mesh, spin-polarised): 9 to 60 s each on 4 vCPUs, summing to 3.0 min.", "PBEsol+U search for the lowest filling of the orbitals (40 atoms, 2×2×2 k-mesh, spin-polarised, light settings): 3.4 min on 4 vCPUs (Intel Xeon 6975P-C).", "Together these used 2.5 vCPU-hours."]}}